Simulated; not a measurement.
{"formula": "Sc(H2PO4)3", "space_group": "R3c", "property": "lattice thermal conductivity", "of": {"temperature_K": 300}, "method": {"name": "the phonons' Boltzmann equation with three-phonon, four-phonon and isotope scattering, and wave-like tunnelling between branches, on forces from r²SCAN", "program": "The DFT code, phono3py 4.13 and FourPhonon 1.3, with our own scripts for the force constants", "known_error": "In our tests near 300 K, some in PBEsol, crystals that were too anharmonic for this method or had imaginary modes came out at 0.3 to 4 times the measured value."}, "notes": ["The crystal is taken as perfectly ordered, and any mixing of its elements on one kind of site, as in a solid solution, would usually lower the conductivity, and greatly if their masses differ widely.", "An element's sites are numbered in the order in which the structure lists them.", "Wavevectors q are in the reciprocal axes of the conventional cell.", "The remaining notes are on the crystal's structure and ground state.", "The gap in r²SCAN is typically 20 to 30% too narrow, by our tests."], "caution": "Some of these results are doubtful; see the notes after them.", "values": {"conductivity_W_per_m_K": null}, "structure": {"cell": {"a": 8.3, "c": 26.02}, "sites": [["Sc", "6a", 0, 0, -0.0006], ["H", "18b", -0.0162, 0.4967, 0.019], ["H", "18b", 0.0526, 0.2615, 0.7622], ["P", "18b", 0.0105, 0.3314, 0.5836], ["O", "18b", 0.0327, 0.5022, 0.9498], ["O", "18b", 0.0541, 0.2285, 0.544], ["O", "18b", 0.1604, 0.4371, 0.622], ["O", "18b", 0.1798, 0.3813, 0.8889]], "relaxed_in": "r²SCAN", "starting_structure": "a calculated one from the Materials Project"}, "ground_state": {"method": "r²SCAN", "program": "dft", "energy_above_hull_meV_per_atom": 0, "magnetic_order": "none"}, "notes_on_the_results": {"notes": ["The conductivity isn't settled, since the calculation gives its phonons a mean width of 31.7% of their frequencies, counting none as over 100%, which is too wide for the method, whose limit is 8%. That width may be the method's error, since the crystal has stiff bonds, with phonons up to 3502 cm⁻¹, and where such bonds swing, as in a molecular ion, this method can overstate four-phonon scattering. Without four-phonon scattering, whose calculated rates are unsure once they are so high, the mean width would be 4.9%. The fitted force constants give no imaginary phonon.", "The solution itself came to 1.28 W/(m K), as a mean over directions. That and the figures below may be far off, and count as no values. In our tests, crystals that were too anharmonic mostly came out at 0.4 to 0.9 times their measured conductivities, but CuI at 4 times. The force constants were fitted to the forces in 48 randomly displaced supercells, with Born charges found by perturbation theory with r²SCAN.", "By direction, the solution came to 1.07 W/(m K) in the plane of a and b, and 1.69 along c.", "The heat capacity is 1.92 MJ/(m³ K). In displacements as large as classical thermal motion's, the cubic forces are 14% of the harmonic ones. The strongest bonds set that figure, which says little of a loosely held atom. Over all the modes, most of which carry little heat, the phonons' widths are on average 31.7% of their frequencies, and would be 4.9% without four-phonon scattering. Four-phonon collisions make 57% of the scattering of those that carry the heat.", "Half of the heat is carried by phonons below 147 cm⁻¹, and nine tenths below 261, in a spectrum that reaches 3502 and whose widest gap runs from 1368 to 3383. Half is carried by free paths of over 0.51 nm, in modes that hold 4.1% of the heat capacity. Half is carried by phonons that are faster than 2.0 km/s, and half by those that live longer than 0.26 ps. These medians follow whichever modes still carry the heat, so more scattering can raise them.", "By frequency, in steps of 50 cm⁻¹ from zero, the shares of the heat are 25, 15, 11, 10, 24, 8, 2 and 3%, with 3% above 400. By branch, counted from the lowest at each wavevector, the first 6 carry 14, 7, 4, 2, 1 and 1%, and the other 126 together 71%.", "These are the 8 modes with the largest shares of the heat on this mesh of 75 wavevectors, each with its number of equivalent wavevectors, its frequency, speed and lifetime, and their joint share: branch 1 at q = (1/5, 0, 0), ×6, 27 cm⁻¹, 2.8 km/s, 1.9 ps, 10.4%; branch 2 at q = (1/5, 0, 0), ×6, 35 cm⁻¹, 3.0 km/s, 0.84 ps, 4.9%; branch 35 at q = (1/5, 1/5, 1), ×12, 245 cm⁻¹, 3.7 km/s, 0.26 ps, 3.2%; branch 35 at q = (2/5, 1/5, 0), ×12, 240 cm⁻¹, 3.4 km/s, 0.30 ps, 3.1%; branch 34 at q = (0, 1/5, 1), ×6, 230 cm⁻¹, 4.4 km/s, 0.23 ps, 2.1%; branch 3 at q = (0, 1/5, 1), ×6, 50 cm⁻¹, 1.9 km/s, 0.67 ps, 2.1%; branch 34 at q = (1/5, 0, 0), ×6, 239 cm⁻¹, 3.9 km/s, 0.23 ps, 1.6%; branch 34 at q = (2/5, 0, 0), ×6, 222 cm⁻¹, 3.3 km/s, 0.32 ps, 1.6%. The modes nearest Γ also stand for the longer waves that the mesh misses, so their shares, and those of the lowest frequencies, depend on the mesh. The four-phonon rates are sampled at random, so the lifetime and share of a mode that is scattered mostly that way can be far off.", "It would be 27% higher without four-phonon scattering, the same with one isotope of each element, and the same by relaxation times, which treat every collision as resisting the flow. Tunnelling between modes gives 89% of it, or 1.1 W/(m K), which is left out of the shares of the heat above. In grains of 100 nm, whose walls scatter every phonon, it is 1.27 W/(m K), or 99% as much. That includes 1.1 W/(m K) of tunnelling, which was calculated again with the walls' scattering added to the modes' widths. Of the heat in those grains, tunnelling aside, half is carried below 148 cm⁻¹ and nine tenths below 262, and the lowest three branches carry 25%. With tunnelling, the conductivity within such a grain is 1.07 W/(m K) along a, 1.07 along b and 1.69 along c. Tunnelling isn't calculated again for the mean values without four-phonon scattering and with one isotope of each element, but is held at 1.1 W/(m K).", "By the fitted force constants, the lowest optical mode at Γ is 49 cm⁻¹, with 75% of its kinetic energy on O (32% on O1 and 21% on O4) and 18% on P; and the lowest mode of the waves that double the cell, at q = (0, 1/2, 1), is 28 cm⁻¹, with 80% of its kinetic energy on O (24% on O3 and 24% on O2) and 18% on P. Under 40 cm⁻¹ the fit can be off by tens of cm⁻¹, and can hide a weak instability. A mode can be low because its atoms are heavy, so these shares needn't show which atom is held most loosely.", "At 300 K its phonons are strongly damped. Heat then also shifts their frequencies, which is left out, and can change the value by a third or more. The widths and the four-phonon share may be too high, and the conductivity too low, since the crystal has stiff bonds, with phonons up to 3502 cm⁻¹, and where such bonds swing, as in a molecular ion, this method can overstate four-phonon scattering. Hydrogen's zero-point motion is large, and its effect on the force constants is left out. In our test, r²SCAN gave LiH 1.5 times its measured conductivity, and NaH 3 times a pressed pellet's.", "A separate calculation of its harmonic spectrum, by frozen waves, found no imaginary mode at its own wavevectors."]}, "run_times": {"this_property": ["Drawing of randomly displaced supercells: 5 s on 4 vCPUs (AMD EPYC).", "r²SCAN single point, 52 runs: from 8 s (132 atoms, 4 k-points) to 35 s (220 atoms, 4 k-points) on 16 vCPUs (AMD EPYC), summing to 15 min.", "r²SCAN DFPT permittivity and Born charges with their ground state (44 atoms, 25 k-points, further k-points of its own for the field's response): 26 s on 16 vCPUs (AMD EPYC).", "phono3py and FourPhonon, phonon Boltzmann transport with three-phonon scattering and randomly sampled four-phonon processes, after a fit of force constants to given forces (44 atoms, 75 three-phonon q-points): 7.2 min on 16 vCPUs (AMD EPYC).", "Together these used 6.1 vCPU-hours."]}}